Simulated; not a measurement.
{"formula": "Eu4Os6O19", "space_group": "I23", "property": "relaxed structure and formation energy", "method": {"name": "r²SCAN", "program": "our DFT code", "known_error": "On oxides and halides in our tests, it missed measured formation enthalpies by 0.07 eV per atom and volumes by 1% on average. Its competing phases and elements may have used any of our builds. Put on one zero, their energies agreed within 0.13 meV per atom in nine of ten, but about one magnetic run in fifty ended in another state."}, "notes": ["A learned potential took the relaxation's first steps, and DFT finished it. No distortion of lower symmetry was looked for, except any that an order of spins or orbitals brings, so the crystal may be unstable against one.", "The values with spin–orbit coupling rest on a further run, with no atom moved and the spins started along c. All the others leave it out. In our tests on six compounds, our DFT code and VASP differed by 0.01 eV per atom on average in the coupling's effect on the formation energy.", "The hull is built from a list of measured and predicted phases of these elements, in the same method. Most of those were relaxed by a learned potential and then loosely by DFT, which in a few left the potential's cell as it was.", "In our tests the cohesive energies of 22 transition metals missed by 0.4 eV per atom on average, and a compound carries its elements' errors in proportion.", "The states at the Fermi level are averaged over about 0.1 eV.", "A label such as O1 counts that element's sites, in the structure's order.", "The formation energy is relative to distorted bcc Eu (antiferromagnetic in r²SCAN), hcp Os and O₂ molecules.", "Our list of phases has no other structure of this formula, so none was compared.", "r²SCAN can make the volume of a compound of divalent Eu 5% too small. It also binds trivalent Eu too weakly, by about 0.6 eV for each Eu atom beyond its usual error, in our test against measurement.", "The magnetic orders were compared without spin–orbit coupling, which is strong on Os, and can change which is lowest.", "r²SCAN can give a metal moments that are too large, or that the real one lacks, and can choose the wrong order."], "caution": "Some of these results are doubtful; see the notes after them.", "values": {"formation_energy_eV_per_atom": -1.895, "energy_above_hull_meV_per_atom": 0, "cohesive_energy_eV_per_atom": 5.74, "band_gap_eV": 0.0, "states_at_fermi_level_per_eV_per_atom": 0.69, "unenhanced_sommerfeld_coefficient_mJ_per_K2_per_mol_of_atoms": 1.64, "density_g_per_cm3": 9.2, "volume_Å3_per_atom": 12.77, "magnetic_order": "antiferromagnetic", "kind_of_order_is_decided_in_this_method": true, "net_moment_μB_per_formula_unit": 0.0, "formation_energy_with_spin_orbit_eV_per_atom": -1.905, "band_gap_with_spin_orbit_eV": 0.0, "states_at_fermi_level_with_spin_orbit_per_eV_per_atom": 0.73, "dimensions_of_bonding": 3, "is_polar": false, "nearest_neighbours_Å": {"Os–O": 1.93, "Eu–O": 2.38}, "neighbours": {"Eu": "10 O (7 at 2.38 to 2.56 and 3 at 3.17 Å)", "Os": "6 O (2 at 1.93, 2 at 1.95 and 2 at 2.00 Å) and 1 Os at 2.47 Å [OsO₆ octahedron, angles 82 to 104°]", "O1": "4 Eu at 2.38 Å", "O2": "2 Os at 2.00 Å (76° apart) and 2 Eu at 2.50 Å", "O3": "2 Os at 1.93 and 1.95 Å (129° apart) and 2 Eu at 2.56 and 3.17 Å"}, "shortest_distances_of_other_pairs_Å": {"Eu–Os": 3.44, "Eu–Eu": 3.88}, "lowest_mixture_of_other_formulas": [{"formula": "Eu2Os2O7", "space_group": "Fd-3m", "share_of_atoms": 0.632, "formation_energy_eV_per_atom": -2.099, "structure_is_by_analogy": true}, {"formula": "EuOs3O9", "space_group": "P2_1/m", "share_of_atoms": 0.299, "formation_energy_eV_per_atom": -1.549, "structure_is_by_analogy": true}, {"formula": "OsO2", "space_group": "P4_2/mnm", "share_of_atoms": 0.069, "formation_energy_eV_per_atom": -1.048, "structure_is_from": "the Materials Project"}], "energy_above_that_mixture_meV_per_atom": -33}, "structure": {"cell": {"a": 9.049}, "sites": [["Eu", "8c", 0.1516, 0.1516, 0.1516], ["Os", "12e", 0.3635, 0.5, 0], ["O", "2a", 0, 0, 0], ["O", "12d", 0.3256, 0, 0], ["O", "24f", -0.0044, 0.3465, 0.2848]], "relaxed_in": "r²SCAN", "before_relaxation": {"source": "a guess, made by putting other elements into another crystal's structure, and relaxing or resizing it with learned potentials", "space_group": "I23", "cell": {"a": 9.092}, "sites": [["Eu", "8c", 0.149, 0.149, 0.149], ["Os", "12e", 0.3619, 0.5, 0], ["O", "2a", 0, 0, 0], ["O", "12d", 0.3247, 0, 0], ["O", "24f", 0.0081, 0.3464, 0.285]]}}, "notes_on_the_results": {"notes": ["Through its 10 O, Eu shares faces with 3 Os, edges with 3 Eu and 3 Os, and corners with 6 Eu and 3 Os. Through its 6 O, Os shares faces with 2 Eu, edges with 2 Eu and 1 Os, and corners with 2 Eu and 4 Os (Os–O–Os 129°).", "Its Eu has a moment of about 6 μB, which marks it as trivalent, or nearly so. The real trivalent ion has no moment in its ground state, since its orbital moment, which is left out here, cancels its spin. r²SCAN also puts its one empty majority-spin 4f level at or just above the Fermi level, which closes any real gap or makes it far too narrow.", "Any gap is under 0.05 eV, as the valence and conduction bands touch or nearly do. r²SCAN puts europium's filled 4f states too high, which often closes a gap. In that functional the crystal's electrons nearly fill whole bands, so the real one may well be a semiconductor."]}, "run_times": {"relaxation_and_ground_state": ["The learned potential PET-OMat, first guess at the structure, which DFT may not use (29 atoms): 8 s on 4 vCPUs (Intel Xeon).", "Our DFT code, r²SCAN single point, 2 runs (29 atoms, spin-polarised): 22 s (3×3×3 k-mesh) and 23 s (4×4×4 k-mesh, light settings) on 4 vCPUs (Intel Xeon).", "Our DFT code, r²SCAN single point, 62 runs (spin-polarised): from 15 s (29 atoms, 4×4×4 k-mesh, light settings) to 3.7 min (29 atoms, 5×5×5 k-mesh, light settings) on 16 vCPUs (Intel Xeon), summing to 82 min.", "Our DFT code, r²SCAN relaxation, 6 runs (spin-polarised): from 44 s (29 atoms, 5×5×5 k-mesh, 7 steps) to 2.8 min (29 atoms, 96 k-points, 5 steps) on 16 vCPUs (Intel Xeon), summing to 11 min.", "Our DFT code, r²SCAN single point (29 atoms, 5×5×5 k-mesh, spin-polarised, light settings): 5.6 min on 16 vCPUs (Intel Xeon).", "Our DFT code, r²SCAN single point with band energies (58 atoms, 128 k-points, bands at 35 k-points, spin-polarised): 3.3 min on 16 vCPUs (Intel Xeon).", "Our DFT code, r²SCAN single point with density of states (58 atoms, 32 k-points, 256-point k-mesh for the density of states, spin-polarised): 66 s on 16 vCPUs (Intel Xeon).", "Our DFT code, r²SCAN+SOC single point with density of states (58 atoms, 32 k-points, 256-point k-mesh for the density of states): 11 min on 16 vCPUs (Intel Xeon).", "Together these used 30 vCPU-hours."]}}